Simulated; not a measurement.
{"formula": "CaAgZnF6", "space_group": "P4_2nm", "property": "vacancy", "of": {"defect": "Ag vacancy", "charge": 0}, "method": {"name": "r²SCAN supercell, relaxed in a fixed cell", "program": "dft", "known_error": "In 25 pure metals the vacancy's energy was 0.3 eV from the measured one on average and up to 1.1 eV off, and five vacancies other than O's in compounds with a gap were 0.2 to 1.1 eV too low; no alloy or metallic compound was checked, and of magnetic compounds only two oxides, whose O vacancies were 0.3 and 0.9 eV too high."}, "notes": ["Only the neutral defect was calculated, though in a crystal with a gap a charged one may cost less.", "The remaining notes are on the crystal's structure and ground state.", "r²SCAN can choose the wrong magnetic order, or give one to a crystal that really has none."], "caution": "Some of these results are doubtful; see the notes after them.", "values": {"formation_energy_with_its_atom_put_in_its_element_eV": null, "element_as": null, "change_of_net_moment_muB": null}, "structure": {"cell": {"a": 4.909, "c": 10.37}, "sites": [["Ag", "2a", 0, 0, 0], ["Ca", "2a", 0, 0, 0.3291], ["Zn", "2a", 0, 0, 0.6667], ["F", "4c", 0.1862, 0.1862, 0.8161], ["F", "4c", 0.1974, 0.1974, 0.5089], ["F", "4c", 0.2163, 0.2163, 0.166]], "relaxed_in": "r²SCAN", "starting_structure": "a calculated one from the Alexandria database"}, "ground_state": {"method": "r²SCAN", "program": "dft", "energy_above_hull_meV_per_atom": 75, "magnetic_order": "antiferromagnetic"}, "notes_on_the_results": {"notes": ["Those differ slightly, which adds to the error of any difference between the runs, and can by itself fail a check.", "Its energy isn't settled. Of the 65 atoms over 5.1 Å away, it moves 1 by more than the 0.5 Å that is allowed. The largest such move is F's 0.51 Å, so the supercell may be too small for it, or the crystal unstable. The crystal itself has a lower form, into which the defect lets it relax. With the atom put back, the supercell of 108 atoms relaxes to 4 meV per atom under the crystal, or 0.38 eV in all. There F has moved furthest, by 0.42 Å, and to within 0.1 Å the space group is P1. It changes the moments of atoms over 5.1 Å away by up to 0.4 μB, so the supercell has left the crystal's magnetic state. In a supercell of 108 atoms that repeats every 11.0 Å, the calculation gave 3.17 eV for the vacancy, against fcc Ag (space group Fm-3m). The vacancy is set against the supercell relaxed without it, which lies 0.38 eV under the undistorted crystal. The cell's net moment changed by 1.00 μB. A lone vacancy's energy in this crystal may be very different, so nothing here counts as a value. A learned potential (PET-OMat) finds the crystal itself ready to distort, as DFT does, so DFT started from the undistorted crystal. Other minima weren't looked for, and one may be lower.", "The remaining notes are on the crystal's structure and ground state.", "Without a U, the gap in r²SCAN of a compound with moments on an open d shell can be several times too narrow."]}, "run_times": {"this_property": ["The learned potential PET-OMat, relaxations of a supercell with a vacancy (107 atoms, 1 defect position): 3.5 min on 16 vCPUs (AMD EPYC).", "r²SCAN relaxation in a fixed cell (107 atoms, 8 k-points, spin-polarised, 16 steps): 14 min on 16 vCPUs (Intel Xeon).", "r²SCAN single point, 5 runs (spin-polarised): from 28 s (36 atoms, 24 k-points) to 9.6 min (108 atoms, 36 k-points) on 16 vCPUs (Intel Xeon), summing to 22 min.", "r²SCAN relaxation in a fixed cell (108 atoms, 8 k-points, spin-polarised, 11 steps): 60 min on 16 vCPUs (Intel Xeon).", "Together these used 27 vCPU-hours.", "Its runs, timed or not, include those on the perfect crystal, but not any shared ones behind its element's energy."]}}